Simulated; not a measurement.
{"formula": "Ge2SeS", "space_group": "Pmc2_1", "property": "point defect", "of": {"defect": "Nd on Ge's site", "site": ["Ge", "2a", 0, 0.1086, 0]}, "method": {"name": "HSE06 supercell at one k-point, with the atoms held where r²SCAN+rVV10 left them after a search in PBEsol, and corrected for its size, with the 4f electrons of Nd held in the core, as many as Nd³⁺ has", "program": "VASP 6.6.1, with our DFT code for the band gap and the permittivities, our DFT code for the step to the valence-band top, and pydefect 0.10.1 for the correction", "known_error": "This sort of defect wasn't checked systematically, but donors' levels deeper than 0.1 eV were 0.3 eV from measured ones on average, and anion vacancies' 0.5 eV; any level at which the 4f shell of Nd gains or loses an electron is missing, and so is any charge that needs one. Any check of this hybrid's levels against measurement, here or in the notes, used r²SCAN's step from the supercell's highest filled level to the valence-band top. None was repeated with the hybrid's own step, which is used here. That step is calculated in our DFT code, and is taken to be the same in VASP."}, "notes": ["The 4f electrons of Nd are held in the core, so any band edge, level or trapping that they would bring is left out.", "This Nd has its usual valence at a charge of +1, so at −1 the last electrons may be trapped on the host's atoms beside it. Only the nearest neighbours are listed, so longer bonds may be left out.", "The remaining notes are on the crystal's structure and ground state.", "The gap in r²SCAN+rVV10 is typically 20 to 30% too narrow, by our tests."], "caution": "Some of these results are doubtful; see the notes after them.", "structure": {"cell": {"a": 3.703, "b": 4.499, "c": 10.748}, "sites": [["Ge", "2a", 0, 0.1086, 0], ["Ge", "2b", 0.5, 0.3558, 0.2485], ["Se", "2a", 0, 0.2617, 0.7685], ["S", "2b", 0.5, 0.2392, 0.4682]], "relaxed_in": "r²SCAN+rVV10", "starting_structure": "a calculated one from the Materials Project"}, "values": {"host_band_gap_eV": 1.55, "stable_charges": [1, -1], "transition_levels": [{"charges": "+1/-1", "above_valence_band_eV": 1.14, "below_conduction_band_eV": 0.42}]}, "ground_state": {"method": "r²SCAN+rVV10", "program": "our DFT code", "energy_above_hull_meV_per_atom": 31, "magnetic_order": "none"}, "notes_on_the_results": {"notes": ["Charges from +1 to −1 were calculated, in a supercell of 48 atoms whose images lie 9.7 Å apart. There, at one mean-value k-point, away from Γ, VASP relaxed ten defect structures with PBEsol, and then, with r²SCAN+rVV10, the best at each charge that the defect held. A relaxation stops, often at its first step in the second functional, once it is predicted to gain under 4 meV more in the first or 8 meV in the second, and that gain is counted. One that runs out of steps may have up to 50 meV left. The size correction (after Kumagai and Oba) uses a static permittivity of 17 to 22 by axis. Of two sites it is on the one that is lowest at a charge of +1, by 0.03 eV in PBEsol. Its other charges were started only there, and on another site its levels may differ.", "VASP then ran HSE06 on two of the defect's structures and on the perfect cell, with the atoms held. Those are the states that were stable in r²SCAN or might become so, and the hybrid hasn't tested any other charge. The valence-band top is the perfect cell's highest level, moved by HSE06's own step from its k-point to the true top, and the gap of 1.6 eV is HSE06's by our DFT code. The step from the perfect cell's highest filled level to the valence-band top is 0.27 eV, by two HSE06 runs in our DFT code on r²SCAN+rVV10's structures: the perfect supercell at its one k-point, and the crystal's own cell on a k-mesh. Having only one k-point shifts that level, usually downwards through the exact exchange, and counting the step from it cancels that error.", "As the Fermi level rises through the gap, the defect's charge goes from +1 to −1. (+1/−1) lies 1.14 eV above the valence-band top and 0.42 eV below the conduction-band bottom. It takes more than one electron at once (negative U), and there the charge 0 lies 0.41 eV higher by a hydrogen-like estimate.", "Counting from the valence-band top, the study from r²SCAN+rVV10's energies, in the same gap, has (+1/−1) at 1.10 eV.", "At a charge of +1, it has 4 S at 2.87 to 3.09 Å, 3 Se at 2.94 to 3.42 Å and 2 Ge at 3.13 Å, where Ge had 2 S at 2.45 Å and 2 Se at 2.58 to 3.33 Å, and lies 0.7 Å off the site. At a charge of −1, it has 4 S at 2.91 to 3.16 Å, 3 Se at 3.02 to 3.16 Å and 2 Ge at 3.11 to 3.17 Å, where Ge had 2 S at 2.45 Å and 2 Se at 2.58 to 3.33 Å, and lies 0.8 Å off the site, and one Ge atom has moved 1.0 Å off its site."]}, "run_times": {"this_property": ["Our DFT code, r²SCAN single point, 2 runs (8 atoms): 10 s (60 k-points) and 10 s (210 k-points) on 4 vCPUs (Intel Xeon 6975P-C).", "Our DFT code, r²SCAN single point with band energies, 5 runs (8 atoms): from 6 s (60 k-points, bands at 10 k-points) to 17 s (60 k-points, bands at 84 k-points) on 4 vCPUs, summing to 50 s.", "Our DFT code, HSE06 single point with band energies (8 atoms, 96 k-points, bands at 4 k-points): 69 s on 16 vCPUs (AMD EPYC).", "Our DFT code, r²SCAN DFPT Γ-point phonons, permittivity and Born charges with their ground state (8 atoms, 120 k-points, 360-point k-mesh for the density and further k-points of its own for the field's response): 1.8 min on 16 vCPUs (AMD EPYC).", "pydefect, finite-size charge corrections, 11 runs: 2 to 4 s each on 4 vCPUs (AMD EPYC), summing to 25 s.", "Our DFT code, HSE06 single point of the perfect supercell for the step to the valence-band top (48 atoms, 1 k-point): 8 s on 16 vCPUs (Intel Xeon).", "Our DFT code, HSE06 single point with band edges for the step to the valence-band top (8 atoms, 126 k-points): 11 s on 16 vCPUs (Intel Xeon).", "Its runs, timed or not, include those on the perfect crystal, and the semilocal search for the defect's structures."]}}